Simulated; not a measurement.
{"series": "on several surfaces: first SiMe(NMe₂)₃ binds at X–H and loses NMe₂ as HNMe₂; and in this step NH₃ replaces the grafted group's NMe₂ with NH₂, releasing HNMe₂", "what_changes": "the surface", "about": "These values are gathered from the members' own records, and the series may have further members that aren't given here. A pair of members is compared in the methods that have both. The methods disagree on it if two put it in opposite orders, each by more than any stated margin, and it's otherwise too close to tell if one is within that margin. Signs are counted likewise. A percentage is null where the mean size is within the margin. Agreement between methods doesn't show that they're right.", "quantities": [{"quantity": "the adsorption energy, in eV", "methods_and_checks": ["Plane-wave PAW DFT on slabs in VASP 6.6.1, with no zero-point terms. A learned potential proposed the structures, r²SCAN+rVV10 converged them, and any other method is a single point on those. This sort of step missed our check against measurements. Against 4 measured apparent activation energies, of silanes with silica's OH and of water with Al–CH₃, with zero-point terms added, r²SCAN+rVV10 was off by 0.27 eV on average (31% of their mean size), and too low in 2. On the same structures the error was 0.26 eV (30%) in HSE06-D3(BJ), 0.28 eV (33%) in rev-vdW-DF2, 0.48 eV (56%) in RPBE. Of 5 differences over 0.3 eV between those cases, r²SCAN+rVV10 had the right sign in 3, and was off by 0.45 eV (55%) on average. One reference was measured in supercritical CO₂, and one is our slope through two measured rates. No barrier of a metal precursor, or on a nitride, was checked. As a rough test of energies, one molecule's ligand exchanges in r²SCAN+rVV10 released this share of a whole cycle's measured heat, which includes the film's condensation: 72% for Al₂O₃. These checks, and any counts of repeated searches, are from calculations in our DFT code, another code. On our DFT code's structures for 81 cases, VASP's barriers and energies differed from that code's by a mean 0.016 eV in r²SCAN+rVV10 (1.4% of their mean size), by 0.009 eV or less in HSE06-D3(BJ) and RPBE (under 1%), and by 0.031 eV in rev-vdW-DF2 (3%). In the 38 quickest of 64 cases that were repeated whole, r²SCAN+rVV10's values differed by a median 0.013 eV (1%). But three of those searches ended with another path or site, and had values up to fourfold, or 1.5 eV, apart. RPBE has no dispersion term, so can put a state that dispersion binds, as it does a large adsorbed molecule, far too high. The methods' agreement is therefore also counted without it. A value “on a cluster” is a hybrid's on the slab, corrected to the named method on a cluster that is cut from it, and so isn't independent of that hybrid's."], "members": [{"member": "α-cristobalite SiO₂(101) with 4.9 single silanols per nm²", "note": "Its own record lists a doubt.", "r²SCAN+rVV10": -0.67, "CCSD(T) on a cluster": -0.66, "HSE06-D3(BJ)": -0.67, "rev-vdW-DF2": -0.63, "RPBE": -0.34, "ωB97M-V on a cluster": -0.66}, {"member": "β-Si₃N₄(0001) with 6.0 NH₂ and 6.0 NH per nm²", "r²SCAN+rVV10": -0.44, "CCSD(T) on a cluster": -0.39, "HSE06-D3(BJ)": -0.39, "rev-vdW-DF2": -0.4, "RPBE": -0.03, "ωB97M-V on a cluster": -0.39}], "agreement": {"margin": 0.03, "all methods but CCSD(T) on a cluster and RPBE and ωB97M-V on a cluster": {"on_each_member's_sign": {"agree": 2, "disagree": 0}, "on_each_pair's_order": {"agree": 1, "disagree": 0}}, "all methods": {"on_each_member's_sign": {"agree": 1, "disagree": 0, "too_close_to_tell": 1}, "on_each_pair's_order": {"agree": 1, "disagree": 0}}, "HSE06-D3(BJ) against r²SCAN+rVV10": {"on_each_member's_sign": {"agree": 2, "disagree": 0}, "on_each_pair's_order": {"agree": 1, "disagree": 0}, "mean_difference": 0.025, "mean_absolute_difference_as_percent_of_the_mean_size": 4.5, "mean_absolute_difference_in_changes_between_members_as_percent_of_their_mean_size": 21.7}, "rev-vdW-DF2 against r²SCAN+rVV10": {"on_each_member's_sign": {"agree": 2, "disagree": 0}, "on_each_pair's_order": {"agree": 1, "disagree": 0}, "mean_difference": 0.04, "mean_absolute_difference_as_percent_of_the_mean_size": 7.2, "mean_absolute_difference_in_changes_between_members_as_percent_of_their_mean_size": 0.0}, "CCSD(T) on a cluster against r²SCAN+rVV10": {"on_each_member's_sign": {"agree": 2, "disagree": 0}, "on_each_pair's_order": {"agree": 1, "disagree": 0}, "mean_difference": 0.03, "mean_absolute_difference_as_percent_of_the_mean_size": 5.4, "mean_absolute_difference_in_changes_between_members_as_percent_of_their_mean_size": 17.4}, "RPBE against r²SCAN+rVV10": {"on_each_member's_sign": {"agree": 1, "disagree": 0, "too_close_to_tell": 1}, "on_each_pair's_order": {"agree": 1, "disagree": 0}, "mean_difference": 0.37, "mean_absolute_difference_as_percent_of_the_mean_size": 66.7, "mean_absolute_difference_in_changes_between_members_as_percent_of_their_mean_size": 34.8}, "ωB97M-V on a cluster against r²SCAN+rVV10": {"on_each_member's_sign": {"agree": 2, "disagree": 0}, "on_each_pair's_order": {"agree": 1, "disagree": 0}, "mean_difference": 0.03, "mean_absolute_difference_as_percent_of_the_mean_size": 5.4, "mean_absolute_difference_in_changes_between_members_as_percent_of_their_mean_size": 17.4}}}, {"quantity": "the reaction energy, in eV", "methods_and_checks": ["Plane-wave PAW DFT on slabs in VASP 6.6.1, with no zero-point terms. A learned potential proposed the structures, r²SCAN+rVV10 converged them, and any other method is a single point on those. This sort of step missed our check against measurements. Against 4 measured apparent activation energies, of silanes with silica's OH and of water with Al–CH₃, with zero-point terms added, r²SCAN+rVV10 was off by 0.27 eV on average (31% of their mean size), and too low in 2. On the same structures the error was 0.26 eV (30%) in HSE06-D3(BJ), 0.28 eV (33%) in rev-vdW-DF2, 0.48 eV (56%) in RPBE. Of 5 differences over 0.3 eV between those cases, r²SCAN+rVV10 had the right sign in 3, and was off by 0.45 eV (55%) on average. One reference was measured in supercritical CO₂, and one is our slope through two measured rates. No barrier of a metal precursor, or on a nitride, was checked. As a rough test of energies, one molecule's ligand exchanges in r²SCAN+rVV10 released this share of a whole cycle's measured heat, which includes the film's condensation: 72% for Al₂O₃. These checks, and any counts of repeated searches, are from calculations in our DFT code, another code. On our DFT code's structures for 81 cases, VASP's barriers and energies differed from that code's by a mean 0.016 eV in r²SCAN+rVV10 (1.4% of their mean size), by 0.009 eV or less in HSE06-D3(BJ) and RPBE (under 1%), and by 0.031 eV in rev-vdW-DF2 (3%). In the 38 quickest of 64 cases that were repeated whole, r²SCAN+rVV10's values differed by a median 0.013 eV (1%). But three of those searches ended with another path or site, and had values up to fourfold, or 1.5 eV, apart. RPBE has no dispersion term, so can put a state that dispersion binds, as it does a large adsorbed molecule, far too high. The methods' agreement is therefore also counted without it. A value “on a cluster” is a hybrid's on the slab, corrected to the named method on a cluster that is cut from it, and so isn't independent of that hybrid's."], "members": [{"member": "α-cristobalite SiO₂(101) with 4.9 single silanols per nm²", "note": "Its own record lists a doubt.", "r²SCAN+rVV10": -0.09, "HSE06-D3(BJ)": -0.09, "rev-vdW-DF2": -0.04, "RPBE": -0.28}, {"member": "β-Si₃N₄(0001) with 6.0 NH₂ and 6.0 NH per nm²", "r²SCAN+rVV10": 0.04, "CCSD(T) on a cluster": 0.03, "HSE06-D3(BJ)": 0.02, "rev-vdW-DF2": 0.03, "RPBE": -0.44, "ωB97M-V on a cluster": 0.03}], "agreement": {"margin": 0.03, "all methods but RPBE and CCSD(T) on a cluster and ωB97M-V on a cluster": {"on_each_member's_sign": {"agree": 1, "disagree": 0, "too_close_to_tell": 1}, "on_each_pair's_order": {"agree": 1, "disagree": 0}}, "all methods": {"on_each_member's_sign": {"agree": 1, "disagree": 1}, "on_each_pair's_order": {"agree": 0, "disagree": 1}}, "HSE06-D3(BJ) against r²SCAN+rVV10": {"on_each_member's_sign": {"agree": 1, "disagree": 0, "too_close_to_tell": 1}, "on_each_pair's_order": {"agree": 1, "disagree": 0}, "mean_difference": -0.01, "mean_absolute_difference_as_percent_of_the_mean_size": 15.4, "mean_absolute_difference_in_changes_between_members_as_percent_of_their_mean_size": 15.4}, "rev-vdW-DF2 against r²SCAN+rVV10": {"on_each_member's_sign": {"agree": 1, "disagree": 0, "too_close_to_tell": 1}, "on_each_pair's_order": {"agree": 1, "disagree": 0}, "mean_difference": 0.02, "mean_absolute_difference_as_percent_of_the_mean_size": 46.2, "mean_absolute_difference_in_changes_between_members_as_percent_of_their_mean_size": 46.2}, "RPBE against r²SCAN+rVV10": {"on_each_member's_sign": {"agree": 1, "disagree": 1}, "on_each_pair's_order": {"agree": 0, "disagree": 1}, "mean_difference": -0.335, "mean_absolute_difference_as_percent_of_the_mean_size": 515.4, "mean_absolute_difference_in_changes_between_members_as_percent_of_their_mean_size": 223.1}}}]}